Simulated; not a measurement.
{"formula": "LiFeW2O8", "space_group": "C2/c", "property": "altermagnetism and spin splitting", "method": {"name": "r²SCAN+U (U = 2.5 eV on Fe and 3 eV on W)", "program": "dft", "known_error": "Its classing of a given order agreed with a second analysis for all 137 antiferromagnets in our tests, so it is as sure as the calculated order and structure."}, "notes": ["These values belong to the calculated collinear order, which may well not be the real one, and another order would have others.", "In the calculated order, spins are opposed in half of the Fe–Fe pairs at 4.53 Å and in all at 4.90 Å. The real crystal's pattern can be another.", "The values leave out spin–orbit coupling.", "The remaining notes are on the crystal's structure and ground state.", "In our tests on oxides, the gap in r²SCAN with a U missed measured ones by 0.5 eV on average, and was about as often too wide as too narrow.", "r²SCAN+U can choose the wrong magnetic order, or give one to a crystal that really has none."], "values": {"is_altermagnet": false, "largest_spin_moment_within_a_sphere_μB": 4.01}, "measured": ["Measured: ordered moment 4.2 μB (monoclinic wolframite-type double tungstate, for Fe, 5 K, neutron powder diffraction)."], "structure": {"cell": {"a": 9.303, "b": 11.442, "c": 4.901, "beta": 90.59}, "sites": [["Li", "4e", 0, 0.1585, 0.25], ["Fe", "4e", 0, 0.6666, 0.25], ["W", "8f", 0.2469, 0.0915, 0.745], ["O", "8f", 0.1203, 0.3184, 0.088], ["O", "8f", 0.122, 0.1937, 0.6051], ["O", "8f", 0.137, 0.4408, 0.574], ["O", "8f", 0.1456, 0.0485, 0.0558]], "relaxed_in": "r²SCAN+U (U = 2.5 eV on Fe and 3 eV on W)", "starting_structure": "a measured one from the Crystallography Open Database"}, "ground_state": {"method": "r²SCAN+U", "program": "dft", "energy_above_hull_meV_per_atom": 0, "magnetic_order": "antiferromagnetic"}, "notes_on_the_results": {"notes": ["It isn't an altermagnet, since a translation takes one spin's atoms to the other's, which makes the two spins' bands the same at every k-point. None of the orders that were searched is one."]}}